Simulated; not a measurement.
{"formula": "Mg2V2O7", "space_group": "P-1", "property": "doping limits", "method": {"name": "r²SCAN supercells of the charged native defects, at one k-point, corrected for their size, and set against HSE06's band edges, with the energies of some that come near setting a limit from a larger supercell of 176 atoms", "program": "VASP 6.6.1, with our DFT code for the band edges and the permittivity, and pydefect 0.10.1 for the correction", "known_error": "Where two crystals' limits differed by 0.75 eV or more, the one with the lower value had reached the higher measured carrier density in 26 of 26 p-type pairs, mostly against three oxides, and 36 of 47 n-type ones, and in wide gaps the limits can be too hopeful by 0.7 eV or more."}, "notes": ["The limits are from vacancies of Mg, V and O; the vacancy of a whole V₂O₇ ion; interstitial Mg, V and O; the antisites O on Mg, O on V, Mg on O, V on O, V on Mg and Mg on V. Of the sites of O, only three were calculated. Net charges are in brackets, with any spin. With its electrons paired, each is taken at its usual charges, or, if it has none, at growing charges of both signs, up to one that is too great for it, and beyond 4 only as far as its ions' full charges lead. Unpaired electrons are tried where one of those states has a level for them. A listed state needn't be the defect's stable one anywhere in the gap, and at a high charge may include carriers that the host traps beside it. No molecular ion was calculated as an interstitial. The supercell has 88 atoms, and its images lie 10.5 Å apart. There, at one mean-value k-point, away from Γ, VASP relaxed 188 defect structures with PBEsol, and then, with r²SCAN, each defect's best at each charge that it held. A relaxation stops, often at its first step in the second functional, once it is predicted to gain under 4 meV more in the first or 8 meV in the second, and that gain is counted. One that runs out of steps may have up to 50 meV left. The size correction (after Kumagai and Oba) uses a static permittivity of 7.6 to 18.7 by axis.", "A limit is the Fermi level at which the first of these native defects costs nothing, and says nothing of whether a dopant dissolves or is shallow.", "Aligned by the mean electrostatic potential, HSE06's valence-band top lies 0.70 eV below r²SCAN's, and its conduction-band bottom 0.55 eV above r²SCAN's, whose gap is 3.07 eV with the supercell's settings. HSE06 can make a gap this wide too narrow, and both limits too hopeful. In our tests the limits were up to 0.7 eV too hopeful in main-group oxides and nitrides, and the gaps fell shortest in salts, while those of titanates and a tantalate were about right. The chemical potentials are bounded by the crystal's competing phases, calculated in our DFT code with r²SCAN at 0 K, and by O₂ at 1000 K and 1 bar, with free energies from CODATA and the NIST-JANAF tables. Any lower form of its own formula is ignored.", "The remaining notes are on the crystal's structure and ground state.", "A real form can lie above another if it is made at high pressure or temperature. DFT can also misrank two forms, as r²SCAN puts rutile above anatase, and hcp Co above bcc.", "In our tests on thirteen oxides of pentavalent V, the gap in r²SCAN was from 13% narrower than the measured one to 30% wider, and more often wider."], "caution": "Some of these results are doubtful; see the notes after them.", "values": {"host_band_gap_eV": 4.32, "p_type_limit_above_valence_band_eV": 1.92, "n_type_limit_below_conduction_band_eV": 0.16, "growth_for_these_limits": "the best for each doping", "are_only_lower_bounds": true}, "structure": {"cell": {"a": 4.93, "b": 5.407, "c": 10.593, "alpha": 101.01, "beta": 102.38, "gamma": 98.56}, "sites": [["Mg", "2i", 0.012, 0.2896, 0.084], ["Mg", "2i", 0.0738, 0.2869, 0.5832], ["V", "2i", 0.3575, 0.2905, 0.8634], ["V", "2i", 0.4621, 0.1524, 0.3598], ["O", "2i", 0.1325, 0.4599, 0.7863], ["O", "2i", 0.1925, 0.0784, 0.933], ["O", "2i", 0.2095, 0.0543, 0.4379], ["O", "2i", 0.2642, 0.6147, 0.5402], ["O", "2i", 0.2929, 0.5813, 0.0449], ["O", "2i", 0.317, 0.2636, 0.2345], ["O", "2i", 0.3981, 0.1193, 0.7096]], "relaxed_in": "r²SCAN", "starting_structure": "a measured one from the Crystallography Open Database"}, "ground_state": {"method": "r²SCAN", "program": "our DFT code", "energy_above_hull_meV_per_atom": 9, "magnetic_order": "none"}, "notes_on_the_results": {"notes": ["With r²SCAN, VASP also relaxed the defects that come within 0.2 eV of setting a limit in a larger supercell, of 176 atoms whose images lie 13.2 Å apart, and corrected them likewise. That changed their energies by −0.06 eV for V on Mg (2+, spin 1/2), −0.09 eV for V on Mg (3+), +0.08 eV for the Mg vacancy (2−) and +0.10 eV for interstitial O (3−, spin 1/2). The results include those changes, while the structures and the other defects' energies are the first cell's. The first cell alone gave a p-type limit of 1.89 eV and an n-type limit of 0.20 eV. In our tests, doubling the cell once more moved such defects' pinning levels by 0.03 eV on average, either way, and by 0.16 at most.", "p-type limit: 1.92 eV, counted from the valence-band top into the gap. With the Fermi level there, V on Mg (2+, spin 1/2) costs nothing. This is in the growth that favours p-type doping most, with chemical potentials, counted from the elements at 0 K, of −5.30 eV for Mg, −6.11 eV for V and −1.10 eV for O, in equilibrium with O₂ gas at 1000 K and 1 bar and solid Mg₃V₂O₈ from the Materials Project.", "In that growth, with the Fermi level at the valence-band top, the formation energies, in the order in which the donors would pin it, are −3.84 eV for V on Mg (2+, spin 1/2), −5.27 eV for V on Mg (3+), −3.30 eV for the O vacancy (2+), −3.11 eV for interstitial Mg (2+), −5.16 eV for interstitial V (4+, spin 1/2), −6.42 eV for interstitial V (5+), −4.70 eV for Mg on O (4+), −4.27 eV for the V₂O₇ vacancy (4+), −4.41 eV for V on O (5+, spin 1), −2.50 eV for Mg on O (3+, spin 1/2), −3.01 eV for V on O (4+, spin 3/2), −0.56 eV for the O vacancy (+, spin 1/2), −1.05 eV for V on O (3+, spin 2), −0.21 eV for interstitial Mg (+, spin 1/2), −0.34 eV for Mg on O (2+, spin 1), 1.50 eV for V on O (2+, spin 5/2), 3.74 eV for O on V (4+, spin 1/2), 4.12 eV for O on V (3+, spin 1), 3.37 eV for O on Mg (2+), 5.06 eV for O on V (2+, spin 1/2), 2.54 eV for Mg on O (+, spin 3/2), 3.52 eV for O on Mg (+, spin 1/2), 5.18 eV for V on O (+, spin 1) and 6.30 eV for O on V (+, spin 1). For a lower form of O on V (3+, spin 1), V on O (7+) and V on O (6+) there is only a rough estimate from PBEsol, by which each would pin the Fermi level later. V on Mg (2+, spin 1/2) has 6 O at 1.80 to 2.11 Å, where Mg had 6 O at 2.06 to 2.27 Å.", "n-type limit: 0.16 eV, counted from the conduction-band bottom into the gap. With the Fermi level there, the Mg vacancy (2−) costs nothing. By HSE06's edges that is too near the edge to tell whether n-type doping is hindered. This is in the growth that favours n-type doping most, with chemical potentials, counted from the elements at 0 K, of −4.45 eV for Mg, −3.98 eV for V and −1.95 eV for O, in equilibrium with solid Mg₃V₂O₈ from the Materials Project and solid V₉O₁₇.", "In that growth, with the Fermi level at the conduction-band bottom, the formation energies, in the order in which the acceptors would pin it, are −0.32 eV for the Mg vacancy (2−), −0.01 eV for interstitial O (3−, spin 1/2), 0.24 eV for interstitial O (2−), 1.21 eV for Mg on V (3−), 1.71 eV for O on Mg (4−), 2.88 eV for the V vacancy (5−), 2.06 eV for O on Mg (3−, spin 1/2), 3.81 eV for the V vacancy (4−, spin 1/2), 2.89 eV for Mg on V (2−, spin 1/2), 2.93 eV for O on Mg (2−), 5.60 eV for O on V (3−), 1.95 eV for interstitial O (−, spin 1/2), 2.51 eV for the Mg vacancy (−, spin 1/2), 6.20 eV for O on V (2−, spin 1/2), 4.58 eV for O on Mg (−, spin 1/2), 7.78 eV for V on O (−) and 8.57 eV for O on V (−, spin 1). Around the Mg vacancy (2−), its 6 nearest O (at first 1.99 to 2.21 Å away) move by up to 0.3 Å outwards.", "O on Mg (4+) and O on Mg (3+) are left out, since each doesn't hold that charge here, and takes electrons from the valence band or from distant atoms. O on V (5−), O on V (4−), Mg on O (2−), Mg on O (−), V on O (3−) and V on O (2−) are left out, since each doesn't hold that charge here, and gives electrons to the conduction band or to distant atoms. Whether a defect holds a charge was tested only in PBEsol or r²SCAN, so a state that is left out might be held with the Fermi level between r²SCAN's band edge and HSE06's. The n-type limit lies beyond r²SCAN's own band edge, so such a state could pin the Fermi level sooner. A hole or an electron in a wide orbital that is made of a band's own states is taken to move with that band's edge from r²SCAN to HSE06. The formation energies above include that change, which is 1.09 eV for V on O (−).", "A self-trapped electron in the perfect crystal, which isn't counted here, costs nothing with the Fermi level 0.83 eV below the conduction-band bottom, so by this method it pins the Fermi level there first.", "The remaining notes are on the crystal's structure and ground state.", "The crystal lies 9 meV per atom above another structure of this formula, a measured one (COD 9009746) in space group P2_1/c."]}, "run_times": {"this_property": ["Our DFT code, r²SCAN single point (22 atoms, 40 k-points): 23 s on 4 vCPUs (Intel Xeon).", "Our DFT code, HSE06 single point with band energies (22 atoms, 24 k-points, bands at 5 k-points): 97 s on 16 vCPUs (AMD EPYC).", "Our DFT code, r²SCAN single point with band energies (22 atoms, 84 k-points, bands at 4 k-points): 7 s on 16 vCPUs (AMD EPYC).", "Our DFT code, r²SCAN DFPT Γ-point phonons, permittivity and Born charges with their ground state (22 atoms, 40 k-points, further k-points of its own for the field's response): 5 s on one H100 GPU.", "pydefect, finite-size charge corrections, 247 runs: 2 to 4 s each on 4 vCPUs (AMD EPYC), summing to 10 min.", "Its runs, timed or not, include those on the perfect crystal, and any on an element, but not those behind its hull of competing phases."]}}